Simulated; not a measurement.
{"material": "amorphous SiO₂/largely crystalline HfO₂ with an oxide layer of Li", "family": "dipole layers between amorphous silica and largely crystalline hafnia", "design": {"dopant": "Li", "codopant": null, "share": 50}, "added_cations_1e14_per_cm2": {"Li": 7.26}, "method": "Learned potentials made this structure. NEP89 quenched the two films, and PET-MAD relaxed them, and then, with every mass set to 25 u, melted the middle of the stack at 5000 K, held it at 3200 K for 4.5 ps, cooled it to 1400 K in 9 ps and then to 100 K, and relaxed it. r²SCAN at 500 eV (PAW, Γ point, dipole correction) then relaxed it for up to 12 steps, towards 0.12 eV/Å. Atoms tagged 0 stayed where the potentials put them, and those tagged 2 moved as one body. The undoped stacks' and crystalline oxides' values were calculated beforehand in the DFT code, with the same PAW files. A threshold shift is the vacuum step of a blank, which is the same stack with a layer of HfO₂, less this stack's.", "check_against_measurements": "This method missed its check: for six elements, differences between mean shifts were 0.32 V off, where 0.25 was allowed and predicting no change gives 0.44. That supports a large change's direction, and not its size. The other quantities are unchecked. No measured shift was compared for Li.", "limits": "There is no silicon channel, gate metal or fixed charge, and the layer was put at the interface by hand. The potentials have no explicit long-range electrostatics. PET-MAD's energies favour large dipoles more than r²SCAN's do, so it probably exaggerates differences between layers. The slab's free faces can set its gap. The melt's height is fixed by an assumed volume for each oxide, which the added thickness mostly repeats.", "note": "This is one small glass. Its step scatters from glass to glass by 0.6 to 1.2 V, depending on the layer, so only the mean of many is a prediction. A state's shares are as the DFT code divides it among the atoms, and another division would give other shares.", "zero_of_the_shifts": "The blank only adds HfO₂ to HfO₂, which should shift nothing, yet its vacuum step lies 0.26 ± 0.05 V from that of the stack with no layer, for an unknown cause. So the zero of these shifts is unsure by about that much, and those from the blank were mostly more negative than the measured ones.", "threshold_shift_of_all_cells_V": {"mean": -0.852, "standard_error": 0.079, "cells": 126, "mean_from_the_stack_with_no_layer": -0.586}, "r2SCAN": {"vacuum_step_hafnia_less_silica_eV": -0.316, "slab_gap_eV": 3.931, "highest_filled_state_shares": {"Si": 0.01, "O": 0.92, "Hf": 0.03, "Li": 0.04}, "lowest_empty_state_shares": {"Si": 0.26, "O": 0.65, "Hf": 0.05, "Li": 0.04}, "threshold_shift_V": -1.597, "largest_force_left_eV_per_angstrom": 0.446, "dopants": {"Li": {"effective_coordination_number": 3.0, "oxygen_bond_angstrom": 1.942, "share_of_its_oxygens_on_Si": 0.65, "share_of_its_oxygens_on_Hf": 0.5}}, "Si_O_Si_bridges": 43, "oxygens_on_one_Si": 10, "O_O_bonds": 0}, "structure_from_the_learned_potentials": {"cell_angstrom": [10.5, 10.5, 28.0], "elements": "Si Si O O O O Si Si O Si Si Si O O Si O O O O O Si Si Si O Si Si O O Si Si O Si O O O O O Si Si O O O O O O O O O O O Si O Si O O O Si O O O Si O O O O O O O O Si Si O O O O O O O O Hf Hf O Hf Hf O O Hf O O Hf Hf O O O Hf O O O O O O O Hf O O Hf Hf Hf Hf O O Hf Hf O O O Hf Hf O O O O O O Hf O O Hf Hf O O O O Hf O O Hf O O O Hf O Hf O Li Li O Li O O Li O Li Li Li Li", "tags": "010100010111011111010101011000001110111100011011101101011010000110011010122222112222222112211212121211111112222112212221112122121212211111221111111111111111", "positions_angstrom": [[0.085, 1.847, 6.54], [0.222, 8.52, 9.892], [5.733, 1.923, 9.203], [4.63, 4.515, 12.18], [9.48, 2.924, 5.909], [9.494, 8.159, 6.48], [8.336, 3.964, 6.536], [0.838, 10.472, 12.044], [6.788, 7.422, 6.25], [3.239, 4.226, 11.417], [7.026, 1.984, 10.322], [3.806, 0.451, 12.543], [6.843, 3.628, 5.961], [4.977, 7.84, 12.626], [5.291, 8.629, 11.233], [4.735, 8.118, 15.299], [6.837, 8.368, 10.863], [2.228, 0.772, 12.16], [8.656, 5.58, 6.432], [7.308, 5.685, 13.956], [0.212, 9.227, 6.831], [1.624, 6.028, 9.536], [4.4, 2.756, 8.808], [9.409, 7.282, 13.15], [8.275, 7.118, 6.912], [8.039, 7.564, 10.142], [1.126, 9.49, 10.792], [4.267, 8.167, 5.469], [3.259, 9.254, 6.219], [3.869, 7.798, 8.587], [1.657, 8.867, 6.108], [5.261, 3.991, 6.222], [10.046, 1.006, 12.014], [8.12, 6.034, 10.715], [4.626, 5.434, 14.676], [4.216, 2.88, 5.597], [4.662, 10.126, 11.373], [8.479, 0.852, 12.737], [8.856, 5.821, 13.737], [3.462, 3.276, 10.04], [1.594, 2.156, 5.991], [10.28, 0.24, 6.344], [2.362, 7.375, 9.015], [4.62, 7.902, 9.972], [2.603, 7.466, 13.767], [8.092, 7.309, 8.532], [8.348, 1.539, 9.459], [3.736, 9.897, 13.777], [7.273, 3.534, 10.868], [3.715, 9.208, 7.79], [8.56, 4.526, 11.105], [9.195, 8.672, 10.392], [5.203, 6.975, 6.148], [9.321, 4.678, 12.558], [8.313, 3.641, 8.116], [8.426, 9.769, 13.213], [9.604, 8.792, 13.719], [0.012, 2.103, 8.142], [0.382, 6.906, 10.197], [4.516, 6.73, 7.588], [3.172, 1.799, 6.268], [5.078, 5.465, 5.522], [3.427, 1.845, 7.879], [2.485, 5.586, 10.89], [1.334, 4.862, 8.554], [3.462, 0.288, 5.712], [4.916, 3.97, 7.834], [8.309, 1.835, 13.95], [7.241, 1.021, 11.617], [9.313, 2.744, 9.01], [3.962, 8.278, 13.88], [0.502, 9.185, 8.45], [2.292, 3.636, 12.601], [4.316, 4.24, 20.718], [1.839, 2.484, 22.476], [4.648, 5.989, 22.53], [9.898, 2.482, 22.531], [1.839, 5.987, 22.477], [5.996, 0.228, 16.467], [9.153, 5.935, 16.989], [3.205, 9.486, 21.003], [7.088, 9.488, 22.475], [5.793, 7.735, 22.105], [0.542, 4.232, 22.106], [4.316, 0.737, 20.719], [1.788, 7.737, 20.518], [0.541, 7.733, 22.105], [8.25, 9.404, 18.856], [2.745, 4.538, 16.472], [0.544, 0.733, 22.106], [8.456, 9.485, 21.003], [5.016, 7.497, 17.703], [9.925, 8.765, 15.296], [9.568, 0.734, 20.718], [4.034, 6.16, 16.411], [7.038, 7.733, 20.518], [3.293, 0.541, 16.798], [1.839, 9.485, 22.476], [2.601, 7.781, 16.638], [7.09, 5.988, 22.478], [10.408, 7.344, 17.735], [3.06, 9.429, 18.86], [6.711, 4.071, 18.402], [7.998, 4.099, 16.765], [5.834, 2.308, 18.288], [1.741, 7.865, 18.388], [1.888, 4.136, 18.185], [3.204, 5.989, 21.003], [5.791, 0.736, 22.106], [4.647, 9.486, 22.53], [7.086, 2.485, 22.475], [4.508, 9.425, 16.958], [4.11, 3.592, 13.981], [9.899, 5.983, 22.528], [1.788, 4.236, 20.52], [7.971, 7.702, 16.852], [8.455, 2.483, 21.004], [8.455, 5.984, 21.003], [4.645, 2.489, 22.531], [8.709, 0.718, 16.952], [2.963, 2.545, 18.899], [0.81, 2.164, 17.513], [9.566, 4.232, 20.719], [8.387, 2.499, 18.87], [3.205, 2.488, 21.003], [7.038, 0.735, 20.519], [5.41, 2.905, 15.208], [5.79, 4.237, 22.107], [9.409, 2.628, 17.215], [7.035, 4.237, 20.52], [10.416, 4.509, 17.76], [1.788, 0.738, 20.518], [9.566, 7.735, 20.716], [9.44, 9.243, 17.163], [5.416, 5.062, 17.427], [7.924, 5.942, 18.814], [6.936, 0.654, 18.238], [0.66, 9.772, 18.006], [4.317, 7.738, 20.717], [9.898, 9.483, 22.53], [2.076, 0.766, 18.302], [2.638, 5.996, 18.784], [6.787, 7.786, 18.476], [5.741, 9.6, 18.663], [1.75, 6.841, 12.301], [4.756, 1.938, 16.682], [9.758, 3.707, 10.26], [1.431, 8.012, 15.106], [0.537, 9.417, 13.23], [4.467, 1.831, 12.922], [1.723, 3.152, 8.744], [9.722, 5.61, 15.099], [0.393, 3.288, 12.521], [5.672, 6.005, 13.137], [6.491, 4.531, 15.29], [6.638, 1.514, 14.883]]}, "structure_after_r2SCAN": {"cell_angstrom": [10.5, 10.5, 28.0], "elements": "Si Si O O O O Si Si O Si Si Si O O Si O O O O O Si Si Si O Si Si O O Si Si O Si O O O O O Si Si O O O O O O O O O O O Si O Si O O O Si O O O Si O O O O O O O O Si Si O O O O O O O O Hf Hf O Hf Hf O O Hf O O Hf Hf O O O Hf O O O O O O O Hf O O Hf Hf Hf Hf O O Hf Hf O O O Hf Hf O O O O O O Hf O O Hf Hf O O O O Hf O O Hf O O O Hf O Hf O Li Li O Li O O Li O Li Li Li Li", "tags": "010100010111011111010101011000001110111100011011101101011010000110011010122222112222222112211212121211111112222112212221112122121212211111221111111111111111", "positions_angstrom": [[0.085, 1.847, 6.54], [0.178, 8.675, 9.936], [5.733, 1.923, 9.203], [4.403, 4.217, 12.274], [9.48, 2.924, 5.909], [9.494, 8.159, 6.48], [8.336, 3.964, 6.536], [0.663, 10.394, 12.196], [6.788, 7.422, 6.25], [3.069, 4.071, 11.43], [7.013, 2.023, 10.376], [3.733, 0.166, 12.747], [6.843, 3.628, 5.961], [4.914, 7.543, 12.609], [5.243, 8.447, 11.294], [4.463, 7.57, 15.286], [6.808, 8.304, 10.925], [2.11, 0.405, 12.632], [8.656, 5.58, 6.432], [7.024, 5.26, 13.85], [0.212, 9.227, 6.831], [1.573, 6.094, 9.604], [4.4, 2.756, 8.808], [8.795, 7.168, 13.075], [8.275, 7.118, 6.912], [8.01, 7.566, 10.135], [0.912, 9.881, 10.703], [4.267, 8.167, 5.469], [3.259, 9.254, 6.219], [3.869, 7.798, 8.587], [1.657, 8.867, 6.108], [5.261, 3.991, 6.222], [9.979, 1.047, 12.406], [8.161, 6.028, 10.631], [4.343, 5.078, 14.658], [4.216, 2.88, 5.597], [4.545, 9.91, 11.499], [8.397, 0.902, 13.03], [8.531, 5.637, 13.665], [3.376, 3.259, 9.972], [1.594, 2.156, 5.991], [10.28, 0.24, 6.344], [2.362, 7.375, 9.015], [4.649, 7.825, 9.948], [2.406, 7.389, 13.524], [8.092, 7.309, 8.532], [8.34, 1.551, 9.529], [3.896, 9.588, 13.948], [7.192, 3.613, 10.757], [3.715, 9.208, 7.79], [8.516, 4.523, 11.029], [9.127, 8.712, 10.368], [5.203, 6.975, 6.148], [9.185, 4.59, 12.507], [8.313, 3.641, 8.116], [8.185, 9.796, 13.31], [9.255, 8.611, 13.624], [0.012, 2.103, 8.142], [0.485, 7.107, 10.385], [4.516, 6.73, 7.588], [3.172, 1.799, 6.268], [5.078, 5.465, 5.522], [3.427, 1.845, 7.879], [2.389, 5.494, 10.916], [1.119, 4.984, 8.611], [3.462, 0.288, 5.712], [4.916, 3.97, 7.834], [8.294, 1.707, 14.421], [7.28, 1.275, 11.836], [9.313, 2.744, 9.01], [3.855, 7.944, 13.837], [0.502, 9.185, 8.45], [2.024, 3.37, 12.449], [3.891, 3.652, 20.456], [1.414, 1.896, 22.214], [4.223, 5.401, 22.268], [9.473, 1.894, 22.268], [1.414, 5.399, 22.214], [5.507, -0.178, 16.301], [8.759, 5.358, 16.823], [2.78, 8.898, 20.741], [6.663, 8.9, 22.212], [5.368, 7.147, 21.842], [0.117, 3.644, 21.843], [3.891, 0.149, 20.457], [1.363, 7.149, 20.255], [0.116, 7.145, 21.842], [7.803, 8.806, 18.647], [2.441, 3.818, 16.042], [0.119, 0.144, 21.844], [8.031, 8.897, 20.74], [4.488, 7.022, 17.661], [9.738, 8.483, 15.146], [9.143, 0.146, 20.456], [3.625, 5.689, 16.392], [6.613, 7.145, 20.255], [2.791, 0.004, 16.57], [1.414, 8.897, 22.214], [2.159, 7.268, 16.393], [6.665, 5.4, 22.215], [9.975, 6.768, 17.59], [2.63, 8.898, 18.607], [6.332, 3.479, 18.165], [7.564, 3.622, 16.486], [5.374, 1.765, 18.21], [1.305, 7.32, 18.15], [1.459, 3.518, 17.776], [2.78, 5.401, 20.741], [5.366, 0.147, 21.843], [4.222, 8.898, 22.268], [6.661, 1.897, 22.212], [4.077, 8.961, 16.834], [3.673, 3.286, 14.154], [9.474, 5.395, 22.266], [1.363, 3.648, 20.258], [7.553, 7.15, 16.608], [8.03, 1.895, 20.742], [8.031, 5.396, 20.74], [4.22, 1.901, 22.269], [8.25, 0.056, 16.726], [2.457, 1.972, 18.604], [0.307, 1.519, 17.078], [9.141, 3.643, 20.457], [7.983, 1.925, 18.481], [2.78, 1.9, 20.74], [6.613, 0.147, 20.256], [4.994, 2.566, 15.33], [5.366, 3.649, 21.844], [8.908, 1.984, 16.613], [6.611, 3.649, 20.258], [10.031, 3.868, 17.35], [1.363, 0.15, 20.256], [9.142, 7.146, 20.454], [9.006, 8.648, 17.0], [4.983, 4.623, 17.449], [7.545, 5.381, 18.594], [6.54, 0.147, 18.035], [0.196, 9.16, 17.907], [3.892, 7.15, 20.454], [9.473, 8.895, 22.267], [1.539, 0.207, 18.038], [2.199, 5.368, 18.353], [6.349, 7.203, 18.24], [5.357, 9.065, 18.444], [1.464, 6.749, 12.172], [4.251, 1.453, 16.685], [9.743, 3.669, 10.276], [1.165, 7.774, 14.88], [0.171, 9.059, 12.943], [4.359, 1.57, 13.054], [1.689, 3.298, 8.754], [9.464, 5.447, 14.958], [0.183, 3.156, 12.425], [5.389, 5.602, 13.108], [6.228, 4.064, 15.095], [5.889, 1.04, 14.75]]}, "run_times": ["melt and quench of 2 cells with the learned potential PET-MAD, 64 runs (156 atoms): 1,979 to 5,468 s each on 4 vCPUs (AMD EPYC, Intel Xeon).", "r²SCAN relaxation, 126 runs (156 atoms): 79 to 797 s each on 16 vCPUs (AMD EPYC, Intel Xeon).", "HSE06 single point, 4 runs (156 atoms): 360 to 636 s each on 16 vCPUs (AMD EPYC, Intel Xeon)."]}